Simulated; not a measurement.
{"formula": "CaBi2", "space_group": "Cmcm", "property": "phonon-limited electrical resistivity", "method": {"name": "An attempt at harmonic phonons and their coupling to the electrons by linear response in r²SCAN, without spin–orbit coupling, and then at the Boltzmann equation, whose result our own script scales to the converged plasma energy", "program": "dft", "known_error": "In our tests, several metals that have been made had an imaginary phonon in PBEsol, and of the 48 that didn't, three had one in r²SCAN."}, "notes": ["Spin–orbit coupling is left out, which may matter with Bi.", "The second relaxation and the linear response have no dispersion forces."], "caution": "Some of these results are doubtful; see the notes after them.", "structure": {"cell": {"a": 4.734, "b": 17.195, "c": 4.503}, "sites": [["Ca", "4c", 0, 0.1003, 0.25], ["Bi", "4c", 0, 0.4359, 0.25], ["Bi", "4c", 0, 0.7418, 0.25]], "relaxed_in": "r²SCAN+rVV10", "starting_structure": "a measured one from the Crystallography Open Database"}, "values": {"resistivity_300K_microohm_cm": null}, "ground_state": {"method": "r²SCAN+rVV10", "program": "dft", "energy_above_hull_meV_per_atom": 0, "magnetic_order": "none"}, "notes_on_the_results": {"notes": ["No value is given. Its phonons are real at the calculated wavevectors but come out imaginary between them, as they do in a crystal that is nearly unstable, or on a mesh that is too coarse. There were 4 runs, in which the phonons' mesh, the k-points and the Fermi surface's mesh stood for supercells of the following widths. At 11, 34 and 90 Å, some phonons came out imaginary between the calculated wavevectors. At 14, 27 and 109 Å, the same happened. At 17, 35 and 104 Å, some phonons came out imaginary between the calculated wavevectors, and λ was 0.50. At 19, 38 and 114 Å, some phonons came out imaginary between the calculated wavevectors, and λ was 0.49. No larger mesh was tried, by our limits on a calculation's memory and time.", "The run's numbers follow all the same. They may be far off.", "The DFT code relaxed the crystal again in r²SCAN, where its volume is 2.1% larger. Linear response gave its harmonic phonons and their coupling to the electrons, on a mesh that stands for a supercell 19 Å wide. The electrons' smearing of 0.4 eV, with which the phonons were calculated, can hide a weak charge-density wave. For the sums over the Fermi surface, the phonons and their coupling were interpolated onto a much denser mesh.", "By the Boltzmann equation, phonons give a perfect crystal 30.1 μΩ cm at 300 K, as the inverse of its mean conductivity. It is 23.3 along a, 161 along b and 19.7 along c.", "Carriers, in r²SCAN: a plasma energy of 4.94 eV, 0.31 states per eV per atom at the Fermi level, and a root mean square speed of 0.98 × 10⁶ m/s. The plasma energy is a root mean square over directions. It is 5.83 along a, 1.76 along b and 6.01 along c.", "Scattering: λ = 0.49, and λ_tr = 0.68 with each collision counted by how much it turns the current. Half of λ_tr comes from phonons under 7.8 meV. The lifetime, by Drude's formula, is 6.67 fs.", "In μΩ cm, the resistivity is 1207 λ_tr over the square of the plasma energy in eV, times 0.99 for how fully 300 K excites the phonons, and times 0.91 for the rest: the current favours the states that scatter least, and the bands change within kT of the Fermi level. With only the temperature and the phonons' excitation changed, as in Ziman's formula, it rises by 0.340% per K at 300 K, and falls to 6.8 μΩ cm at 77 K, where that formula errs high. Half of the resistivity at 77 K comes from phonons under 7.6 meV.", "The mean free path, weighted by the current, is 7.23 nm. A square wire 8 nm wide along c, the best of three directions at right angles, would have 34.8 μΩ cm, if its walls scatter every electron diffusely. Wires in other directions may differ: in our two tests on cubic metals, they gave up to 7% more in NiAl, and about twice as much in ReO₃.", "By Drude's formula, the resistivity is scaled from the plasma energy on the Fermi surface's mesh to the converged one. The mean free path isn't scaled, and its change with the mesh isn't given. With an eighth of the points on the mesh for the Fermi surface, the resistivity comes out 9% lower, and changes by up to 11% along single directions, and the wire's differs by under 1%. That is usually mostly the coarser mesh's own error, and no error bar. The full mesh's density of states is within 3% of the converged one. These numbers are from the run at 19, 38 and 114 Å. At q = (0.5, 0.5, 0) and q = (0.5, 0.5, 0.5) in the reciprocal axes of the cell that is given, where a distortion would double the primitive cell, the phonons are merely interpolated, so an instability there could be missed. The usual correction of the interpolated phonons, from the Fermi surface's mesh, couldn't be had, so they are interpolated plainly, which can put λ a fifth or more off.", "The remaining notes are on the crystal's structure and ground state.", "An estimate puts this formula's other structure higher. It rests on a stored DFT result in the DFT code's r²SCAN, shifted by a fit to the scale of the DFT code's r²SCAN+rVV10. Only the shift depends on a structure that a learned potential relaxed."]}, "run_times": {"this_property": ["r²SCAN single point, 2 runs (6 atoms): 5 s (48 k-points) and 15 s (448 k-points) on 4 vCPUs (AMD EPYC).", "r²SCAN relaxation (6 atoms, 224 k-points, 5 steps): 23 s on 4 vCPUs (AMD EPYC).", "r²SCAN relaxation (6 atoms, 448 k-points, 4 steps): 16 s on 16 vCPUs (AMD EPYC).", "r²SCAN DFPT electron–phonon coupling with its ground state, Boltzmann resistivity and Eliashberg equations, stopped early after an imaginary phonon, 2 runs (6 atoms): 14 min (120 k-points, 15-point q-mesh) and 15 min (243 k-points, 9-point q-mesh) on 60 vCPUs (AMD EPYC).", "r²SCAN DFPT electron–phonon coupling with its ground state, Boltzmann resistivity and Eliashberg equations, 2 runs (6 atoms): 80 min (160 k-points, 20-point q-mesh, 4,320-point fine k- and q-mesh) and 2.3 h (256 k-points, 32-point q-mesh, 6,912-point fine k- and q-mesh) on 60 vCPUs (AMD EPYC).", "Together these used 248 vCPU-hours."]}}